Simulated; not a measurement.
{"formula": "AgFeBr4", "space_group": "P-42c", "property": "magnetic ordering temperature, exchange couplings and magnons", "method": {"name": "r²SCAN+U+rVV10 (U = 2.5 eV on Fe) fit to collinear orders' energies, with a classical Monte Carlo", "program": "The DFT code and UppASD 6.0.2", "known_error": "On oxides and fluorides with a U it was mostly too low, and came within a quarter of the measured ordering temperature for 7 of 9 in our first test but only 1 of 11 in a second, where it gave 0.1 to 2 times the measured one, and it was far too high for a ferromagnetic iodide."}, "notes": ["These values belong to the calculated collinear order, which may well not be the real one, and another order would have others.", "The couplings are from the energies of collinear orders, with the relaxed crystal held. 11 runs were made, in cells of up to 24 atoms. The k-meshes have 12 to 32 points.", "The model leaves out anisotropy, which can hold a collinear order against a small gain.", "The Curie–Weiss temperature is much rougher than an ordering temperature, and can have the wrong sign where couplings compete.", "A coupling's neighbours are the number of such pairs that an atom of its first site has, on average.", "With the same couplings, quantum spins S would have mean-field and Curie–Weiss temperatures (S + 1)/S times as large as these classical ones.", "With a U the couplings and magnons may still be too strong. Classical spins order too low, which can hide that in the temperature.", "The remaining notes are on the crystal's structure and ground state.", "In our tests on five chlorides and bromides, the gap in r²SCAN with a U was up to 1.5 eV too narrow.", "r²SCAN+U+rVV10 can choose the wrong magnetic order, or give one to a crystal that really has none."], "caution": "Some of these results are doubtful; see the notes after them.", "structure": {"cell": {"a": 5.794, "c": 11.199}, "sites": [["Ag", "2e", 0, 0, 0], ["Fe", "2b", 0.5, 0, 0.25], ["Br", "8n", 0.2568, 0.2769, 0.6334]], "relaxed_in": "r²SCAN+U+rVV10 (U = 2.5 eV on Fe)", "starting_structure": "a calculated one from the Alexandria database"}, "values": {"neel_temperature_K": null, "mean_field_temperature_K": null, "curie_weiss_temperature_K": -52, "model_keeps_the_order": false, "magnon_bandwidth_meV": null, "mean_spins_with_what_they_induce_μB": {"Fe": 5.0}, "chief_couplings": [{"pair": "Fe–Fe", "distance_Å": 5.79, "neighbours": 2, "spins": "parallel", "J_meV": -0.81}, {"pair": "Fe–Fe", "distance_Å": 5.79, "neighbours": 2, "spins": "parallel", "J_meV": -0.68}, {"pair": "Fe–Fe", "distance_Å": 6.94, "neighbours": 8, "spins": "opposed", "J_meV": -1.03}, {"pair": "Fe–Fe", "distance_Å": 8.19, "neighbours": 4, "spins": "parallel", "J_meV": -0.57}]}, "ground_state": {"method": "r²SCAN+U+rVV10", "program": "dft", "energy_above_hull_meV_per_atom": 40, "magnetic_order": "antiferromagnetic"}, "notes_on_the_results": {"notes": ["They are fitted to E = −Σ J e·e over pairs of unit vectors, so a positive J favours parallel spins. There are 4 couplings, out to 8.2 Å, which take in those of longer bonds. The fit misses the energies by 0.05 meV per spin, where those energies span 8.3 meV per spin.", "All of one atom's couplings add up to: Fe +2.98 meV. In such a sum each counts as positive where it favours this order. In the model, parallel spins lie 8.2 meV per spin above this order, with the structure held.", "Cooled in UppASD, the model ends in a spiral or canted state, 0.77 meV per spin below this order. That gain is 34.0% of the cooled state's energy. In that state the Fe–Fe pairs at 6.94 Å that are opposed in this order have a mean cosine of −0.56, and the Fe–Fe pairs at 8.19 Å that are parallel in this order have a mean cosine of −0.38.", "In a classical Monte Carlo (UppASD) the cooled state orders at 8.3 K, against 17 K in mean field. Since that state isn't the collinear order that was calculated, neither of its temperatures is given as a value.", "The remaining notes are on the crystal's structure and ground state.", "Another structure of this formula, one from the Materials Project in space group P2_1/c, lies 15 meV per atom below the crystal."]}, "run_times": {"this_property": ["r²SCAN+U+rVV10 single point, 7 runs (spin-polarised): from 30 s (12 atoms, 32 k-points) to 88 s (24 atoms, 12 k-points) on 4 vCPUs (Intel Xeon), summing to 7.2 min.", "r²SCAN+U+rVV10 single point, 4 runs (24 atoms, spin-polarised): from 15 s (16 k-points) to 40 s (18 k-points) on 16 vCPUs (Intel Xeon), summing to 1.7 min.", "UppASD, classical Heisenberg Monte Carlo temperature scan with the model's ground state (2 spins and 16 couplings per cell, supercells of some thousands of spins): 27 s on 16 vCPUs (AMD EPYC).", "Together these used 64 vCPU-minutes."]}}